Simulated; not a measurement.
{"formula": "Ba2GaBiP", "space_group": "P2_1/m", "property": "orbital make-up of the electronic states", "method": {"name": "r²SCAN+rVV10, with Löwdin's projections of the states", "program": "our DFT code", "known_error": "In our tests on 61 crystals, our DFT code and VASP agreed within 0.05 eV on a centre and 1 point on a share nine times in ten, but another choice of orbitals often changes a share by 10 to 60% of itself, and typically moves a centre by 0.1 eV, or by 0.3 for an early metal's d and 0.7 for a metal's p."}, "notes": ["Our DFT code projects the states on free atoms' orbitals, made orthogonal by Löwdin's method, and our own script averages over energy, so counts and shares are approximate.", "A shell's centre is the mean energy of the middle 80% of its filled states, over all its element's atoms, and its marks are the means around their 10% and 90% points. Its count includes its share of the bonds, so a formally empty shell has one too.", "Energies are from the Fermi level, and states are counted down to −17 eV. A shell may have gaps between its marks, so its centre is a mean and needn't be a level. Weight in a distant band can pull a mark far out, and the centre too.", "Densities of states are of both spins, and are converged to about 5%, except beside narrow peaks and in dips. Those at the Fermi level are averaged over about 0.1 eV, so beside a steep edge they take in its tail.", "The rest of the states lies in shells that aren't named, such as most elements' outer s, or in no orbital, as between the atoms. Most metals' empty p shells aren't projected on, so their neighbours' counts and shares take in part of that weight.", "The empty d shell of Ba is projected on for the shares, and not for the counts.", "The d shell of Ba is wide enough to take in part of the neighbours' states, so its weight at the Fermi level can be too high.", "These states are calculated without spin–orbit coupling, which would split Ba 5p and Bi 6p."], "values": {"filled_shells": {"Ba 5p": {"electrons_per_atom": 6.0, "centre_eV": -13.91, "lower_mark_eV": -14.2, "upper_mark_eV": -13.3}, "Ga 4s": {"electrons_per_atom": 1.3, "centre_eV": -6.85, "lower_mark_eV": -11.2, "upper_mark_eV": -3.8}, "Ga 4p": {"electrons_per_atom": 2.4, "centre_eV": null, "lower_mark_eV": null, "upper_mark_eV": -0.4}, "Bi 6s": {"electrons_per_atom": 1.7, "centre_eV": -11.08, "lower_mark_eV": -11.7, "upper_mark_eV": -7.9}, "Bi 6p": {"electrons_per_atom": 4.0, "centre_eV": -2.38, "lower_mark_eV": -5.0, "upper_mark_eV": -1.4}, "P 3p": {"electrons_per_atom": 4.5, "centre_eV": -2.26, "lower_mark_eV": -5.1, "upper_mark_eV": -1.4}}, "states_at_the_fermi_level_per_eV_per_atom": 0.42, "mean_states_per_eV_per_atom_in_ranges_from_the_fermi_level": {"−1.5 to 0 eV": 0.28, "−0.3 to 0 eV": 0.45, "0 to 0.3 eV": 0.41, "0 to 1.5 eV": 0.44}, "shares_at_the_fermi_level_percent": {"Ba 5d": 42, "Ga 4p": 22, "Bi 6p": 15, "P 3p": 8, "Ga 4s": 5, "Bi 6s": 2, "the rest": 5}, "states_at_the_fermi_level_per_eV_per_atom_of_its_element": {"Ba 5d": 0.44, "Ga 4s": 0.11, "Ga 4p": 0.46, "Bi 6s": 0.042, "Bi 6p": 0.32, "P 3p": 0.17}}, "structure": {"cell": {"a": 7.647, "b": 4.647, "c": 10.226, "beta": 107.79}, "sites": [["Ba", "2e", 0.2127, 0.25, 0.395], ["Ba", "2e", 0.2436, 0.25, 0.9801], ["Ga", "2e", 0.5223, 0.25, 0.7229], ["Bi", "2e", 0.6864, 0.25, 0.2963], ["P", "2e", 0.83, 0.25, 0.8309]], "relaxed_in": "r²SCAN+rVV10", "starting_structure": "a calculated one from the Alexandria database"}, "ground_state": {"method": "r²SCAN+rVV10", "program": "our DFT code", "energy_above_hull_meV_per_atom": 49, "magnetic_order": "none"}, "notes_on_the_results": {"notes": ["Part of Ga 4p lies far down, among the s bands, which pull its lower mark down to −11.3 eV, and can pull its centre too, which comes out at −3.64 eV, so neither is given as a value.", "Within 1.5 eV of the Fermi level the density of states, per eV and atom and averaged over about 0.1 eV, is highest (1.15) at the lower end of that range. Unaveraged, it is under 0.002, as in a gap or a very light band, from about −0.89 to −0.49 eV."]}, "run_times": {"this_property": ["Our DFT code, r²SCAN+rVV10 single point with density of states, 2 runs (10 atoms, 160 k-points, 882-point k-mesh for the density of states): 39 to 57 s each on 16 vCPUs (AMD EPYC).", "Of these, the runs added for the analysis of the shells (methods run: r²SCAN+rVV10) used 15 vCPU-minutes.", "Of these, the runs added for the analysis of the Fermi level (methods run: r²SCAN+rVV10) used 10 vCPU-minutes.", "A calculation may also rest on runs that weren't added for it."]}}